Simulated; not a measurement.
{"material": "amorphous Sc₁O₁.₂₉N₀.₁₄ on monolayer MoS₂", "family": "amorphous insulators on monolayer channels", "design": {"channel": "MoS2", "host": "Sc", "guest": null, "share": 0.2, "nitrogen": 0.1}, "what": "one periodic stack of partly crystallised Sc₁O₁.₂₉N₀.₁₄ and monolayer MoS₂, with two interfaces", "formula": "Mo12Sc49H8N7O67S24", "method": "A stack is periodic, with one perfect trigonal prismatic sheet of 12 formula units between the two faces of a film of the insulator. The film was melted and quenched alone by the learned potential PET-MAD, with every mass set to 25 u, and four hydrogens on each face, which extra anions balance (two H₂O in an oxide). Restraints kept it within 21 Å, the anions apart, and each hydrogen on an anion near its face. That potential, with D3's dispersion, laid the sheet on the film and set the stack's height. Then r²SCAN+rVV10 relaxed its atoms for up to about eight steps at Γ, and r²SCAN at one other k-point lined up the sheet and the film's middle by the potentials at their atoms. The insulator's edges are medians over 6 cells of the glass alone, which PET-MAD quenched and r²SCAN relaxed. They are from PBE0 with 1/ε∞ of exact exchange, in one snapshot of PET-MAD's zero-point and 300 K vibrations. The sheet is cut from the 2H crystal, as r²SCAN+rVV10 relaxes that. Its edges are the free sheet's in HSE06, each moved as spin–orbit coupling moves r²SCAN's. The code is our DFT code, but for the crystal, the spin–orbit shifts and the glass's ε∞, which are VASP's.", "check_against_measurements": {"summary": "This method failed its check, against 20 barriers for holes by photoemission on MoS₂ and WS₂ of one or more layers. A change of insulator was 1.31 eV off (root mean square), where 0.5 was allowed and predicting no change gives 1.28. The values were 1.0 eV off, and the worst, one each of TiO₂ and ZnO, 2.5 eV. Three changes of channel on silica were 0.95 eV off, against 0.57. Six conduction edges by internal photoemission were from 0.4 eV too low to 1.4 eV too high. These figures are from before hydrogen was tethered to the anions in the melt. The channel's gap, which the barrier for electrons subtracts, is unchecked, as are the density, the permittivity and the bonds.", "properties": {}}, "caveats": ["The barriers rest on the dipoles of the film's faces, which the potential and the assumed amount of hydrogen set, and the standard errors leave that out. The potential feels no long-range field, and nothing keeps a film unpolarised. So a stack's barriers are for the film's middle, between faces whose own can differ by 2 eV. An insulator that is grown on a sheet may meet it quite differently, and its screening of the sheet's gap isn't included.", "A stack has a gap if r²SCAN gives it over 0.3 eV at its one k-point. The others are averaged in, and the mean is unsound if they are the majority.", "By our own rule, a cell is partly crystallised if its cations' strongest Bragg peak is over half a perfect crystal's. Glassy ones have 0.15 to 0.4 of it, and some lie between.", "The hybrid's gaps of these glasses can miss those of real films by about 2 eV either way. Silica's is 9.9 eV against a measured 8.9 (Afanas'ev and Stesmans, 2000).", "The quick quench leaves defects in some films, such as molecules of water, or silicon with under four anions."], "this_stack": {"electron_barrier_ev": 2.926, "hole_barrier_ev": 0.041, "r2scan_gap_at_one_k_point_ev": 1.318}, "mean_of_all_stacks": {"electron_barrier_ev": 2.758, "hole_barrier_ev": 0.209, "percent_with_a_gap": 100.0}, "partly_crystallised": true, "strongest_bragg_peak_of_the_cations": 0.522, "closest_pair_across_without_hydrogen": {"atoms": "S–O", "angstrom": 2.85}, "hydrogens_on_no_anion": 0, "oxygens_with_two_or_more_hydrogens": 0, "quench_ps": 14.7, "structure_from_learned_potential": {"lattice_angstrom": [[11.0, 0.0, 0.0], [-5.5, 9.526, 0.0], [0.0, 0.0, 23.472]], "sites_fractional": [["Mo", 0.1425, 0.6624, 0.062], ["S", 0.8102, 0.3296, 0.9967], ["S", 0.8102, 0.3326, 0.1298], ["Mo", 0.3078, 0.9957, 0.0639], ["S", 0.9757, 0.6642, 0.9963], ["S", 0.9739, 0.6627, 0.1274], ["Mo", 0.1429, 0.1632, 0.0639], ["S", 0.8109, 0.832, 0.9959], ["S", 0.8098, 0.8308, 0.1282], ["Mo", 0.3096, 0.4964, 0.0632], ["S", 0.9779, 0.1644, 0.9971], ["S", 0.9761, 0.1637, 0.13], ["Mo", 0.4767, 0.8306, 0.0622], ["S", 0.1436, 0.495, 0.997], ["S", 0.1442, 0.498, 0.1293], ["Mo", 0.4757, 0.3316, 0.064], ["S", 0.1438, 0.998, 0.9971], ["S", 0.1415, 0.9957, 0.13], ["Mo", 0.643, 0.6645, 0.0616], ["S", 0.3088, 0.3291, 0.9975], ["S", 0.3092, 0.3309, 0.1302], ["Mo", 0.8108, 0.9977, 0.0626], ["S", 0.4747, 0.6629, 0.996], ["S", 0.4766, 0.6645, 0.1286], ["Mo", 0.6452, 0.1645, 0.0638], ["S", 0.3097, 0.8314, 0.996], ["S", 0.3085, 0.8289, 0.1283], ["Mo", 0.8084, 0.4962, 0.062], ["S", 0.4765, 0.1639, 0.0003], ["S", 0.4768, 0.1639, 0.13], ["Mo", 0.9762, 0.8313, 0.0625], ["S", 0.6411, 0.4951, 0.9957], ["S", 0.6438, 0.5001, 0.1282], ["Mo", 0.9769, 0.3305, 0.0636], ["S", 0.644, 0.9986, 0.9964], ["S", 0.6448, 0.9971, 0.1283], ["Sc", 0.6464, 0.8136, 0.4036], ["Sc", 0.7757, 0.2346, 0.7533], ["O", 0.1913, 0.6161, 0.5057], ["Sc", 0.9998, 0.099, 0.4152], ["O", 0.1477, 0.8969, 0.3406], ["Sc", 0.3339, 0.4632, 0.3482], ["O", 0.7096, 0.0975, 0.6764], ["O", 0.4451, 0.0733, 0.3625], ["Sc", 0.5813, 0.3273, 0.8335], ["Sc", 0.0927, 0.4522, 0.58], ["O", 0.4374, 0.8243, 0.4386], ["Sc", 0.4028, 0.2322, 0.7247], ["O", 0.6367, 0.9241, 0.3402], ["O", 0.9662, 0.4429, 0.7574], ["N", 0.3157, 0.4637, 0.5597], ["Sc", 0.5188, 0.2434, 0.2947], ["Sc", 0.247, 0.7542, 0.5815], ["Sc", 0.9794, 0.1005, 0.5833], ["O", 0.9622, 0.1943, 0.7501], ["O", 0.6617, 0.0274, 0.794], ["Sc", 0.1735, 0.0009, 0.4971], ["Sc", 0.5717, 0.9506, 0.6227], ["Sc", 0.2944, 0.3049, 0.6165], ["Sc", 0.0251, 0.0639, 0.7164], ["O", 0.6701, 0.3897, 0.5746], ["O", 0.0643, 0.283, 0.4696], ["O", 0.8711, 0.1885, 0.393], ["Sc", 0.2225, 0.9754, 0.6444], ["O", 0.118, 0.712, 0.2455], ["O", 0.7359, 0.5514, 0.8403], ["Sc", 0.6389, 0.4693, 0.6496], ["O", 0.7303, 0.3607, 0.6885], ["O", 0.6426, 0.7065, 0.256], ["O", 0.0665, 0.5841, 0.8854], ["O", 0.1372, 0.7716, 0.6906], ["O", 0.4071, 0.193, 0.6352], ["O", 0.3904, 0.0521, 0.4843], ["Sc", 0.9508, 0.2597, 0.3124], ["O", 0.3759, 0.9075, 0.644], ["Sc", 0.2826, 0.8994, 0.272], ["Sc", 0.6596, 0.5478, 0.5159], ["O", 0.8606, 0.7281, 0.5423], ["O", 0.6257, 0.6192, 0.5958], ["O", 0.4565, 0.1368, 0.8749], ["O", 0.9741, 0.4004, 0.6533], ["O", 0.2493, 0.6076, 0.6369], ["O", 0.9696, 0.6778, 0.7765], ["N", 0.2254, 0.1528, 0.4213], ["O", 0.2744, 0.5517, 0.7483], ["Sc", 0.7979, 0.8619, 0.5066], ["Sc", 0.8287, 0.4463, 0.2643], ["Sc", 0.6581, 0.1061, 0.3676], ["Sc", 0.4444, 0.5337, 0.758], ["O", 0.5304, 0.1821, 0.7671], ["Sc", 0.8331, 0.7894, 0.6274], ["O", 0.9946, 0.0239, 0.5048], ["O", 0.4884, 0.3541, 0.4904], ["O", 0.8326, 0.5951, 0.3255], ["O", 0.2532, 0.178, 0.5485], ["Sc", 0.3968, 0.6495, 0.4939], ["O", 0.3807, 0.3234, 0.3192], ["O", 0.1074, 0.2438, 0.6506], ["O", 0.8583, 0.8682, 0.4092], ["Sc", 0.4446, 0.6064, 0.6234], ["N", 0.7407, 0.2676, 0.3113], ["O", 0.4599, 0.8097, 0.5554], ["Sc", 0.8447, 0.2219, 0.4805], ["Sc", 0.3104, 0.7402, 0.7075], ["Sc", 0.6341, 0.5479, 0.3108], ["N", 0.4389, 0.4446, 0.6789], ["N", 0.8056, 0.637, 0.6843], ["O", 0.1796, 0.8852, 0.564], ["Sc", 0.8102, 0.7205, 0.7631], ["Sc", 0.1463, 0.8679, 0.7679], ["Sc", 0.2701, 0.3228, 0.4853], ["O", 0.6055, 0.1124, 0.567], ["O", 0.0299, 0.9748, 0.6328], ["O", 0.72, 0.9898, 0.4705], ["N", 0.0259, 0.1125, 0.3205], ["Sc", 0.5383, 0.9846, 0.4939], ["Sc", 0.2155, 0.1157, 0.3287], ["Sc", 0.151, 0.5803, 0.3029], ["O", 0.107, 0.8135, 0.4503], ["Sc", 0.9837, 0.6461, 0.5076], ["O", 0.3136, 0.4963, 0.4348], ["O", 0.8135, 0.5894, 0.4488], ["O", 0.537, 0.6393, 0.3555], ["N", 0.2129, 0.058, 0.7254], ["O", 0.6217, 0.7126, 0.779], ["O", 0.6006, 0.379, 0.3725], ["Sc", 0.4588, 0.2213, 0.4233], ["O", 0.6337, 0.4177, 0.2502], ["O", 0.9111, 0.2443, 0.5646], ["O", 0.3314, 0.0951, 0.2615], ["O", 0.9959, 0.4218, 0.2579], ["O", 0.3254, 0.5723, 0.2812], ["O", 0.8312, 0.8888, 0.7084], ["Sc", 0.9486, 0.5676, 0.6914], ["Sc", 0.7706, 0.2702, 0.6213], ["O", 0.7562, 0.3186, 0.8293], ["O", 0.7805, 0.9322, 0.5861], ["Sc", 0.2949, 0.8774, 0.3995], ["O", 0.4422, 0.3674, 0.7933], ["Sc", 0.9645, 0.7524, 0.3829], ["Sc", 0.8009, 0.4348, 0.3994], ["O", 0.9842, 0.9201, 0.7976], ["O", 0.4663, 0.9072, 0.2419], ["Sc", 0.9232, 0.516, 0.8295], ["O", 0.9201, 0.4295, 0.4732], ["O", 0.3141, 0.7803, 0.3314], ["O", 0.5163, 0.7836, 0.6818], ["O", 0.0241, 0.5971, 0.585], ["O", 0.1259, 0.4065, 0.3526], ["O", 0.0315, 0.5779, 0.3784], ["O", 0.6058, 0.6905, 0.4803], ["Sc", 0.0891, 0.381, 0.7161], ["Sc", 0.4846, 0.2115, 0.5531], ["Sc", 0.6704, 0.8966, 0.7392], ["Sc", 0.4964, 0.7623, 0.289], ["O", 0.323, 0.8558, 0.7816], ["Sc", 0.4876, 0.0188, 0.8151], ["O", 0.6562, 0.2024, 0.4451], ["Sc", 0.1067, 0.4756, 0.4331], ["H", 0.0964, 0.6842, 0.2062], ["H", 0.5243, 0.9598, 0.2102], ["H", 0.9534, 0.0175, 0.3034], ["H", 0.677, 0.7196, 0.2175], ["H", 0.7217, 0.6003, 0.8713], ["H", 0.1581, 0.6091, 0.8985], ["H", 0.4448, 0.1267, 0.916], ["H", 0.9829, 0.9607, 0.8337]]}, "structure_after_r2scan": {"lattice_angstrom": [[11.0, 0.0, 0.0], [-5.5, 9.526, 0.0], [0.0, 0.0, 23.472]], "sites_fractional": [["Mo", 0.148, 0.7248, 0.0639], ["S", 0.8157, 0.3918, 0.9984], ["S", 0.8171, 0.3946, 0.1319], ["Mo", 0.3147, 0.0594, 0.0651], ["S", 0.9821, 0.7256, 0.9972], ["S", 0.981, 0.7263, 0.1302], ["Mo", 0.1489, 0.2261, 0.0652], ["S", 0.8159, 0.8938, 0.9975], ["S", 0.8162, 0.8929, 0.1309], ["Mo", 0.3166, 0.559, 0.0653], ["S", 0.9828, 0.2262, 0.9983], ["S", 0.982, 0.2256, 0.1318], ["Mo", 0.4815, 0.8924, 0.0649], ["S", 0.1505, 0.5579, 0.9987], ["S", 0.1496, 0.5587, 0.1309], ["Mo", 0.482, 0.3932, 0.0655], ["S", 0.1494, 0.0605, 0.9981], ["S", 0.1478, 0.0586, 0.1316], ["Mo", 0.6495, 0.7265, 0.0639], ["S", 0.3157, 0.3925, 0.9987], ["S", 0.3158, 0.3924, 0.1324], ["Mo", 0.8158, 0.0597, 0.0647], ["S", 0.4815, 0.7261, 0.9981], ["S", 0.4838, 0.7263, 0.131], ["Mo", 0.649, 0.2266, 0.0658], ["S", 0.3153, 0.8928, 0.998], ["S", 0.3126, 0.8915, 0.1307], ["Mo", 0.8155, 0.5595, 0.0641], ["S", 0.4831, 0.2278, 0.0001], ["S", 0.481, 0.2256, 0.1322], ["Mo", 0.9822, 0.893, 0.064], ["S", 0.6482, 0.5587, 0.9977], ["S", 0.6498, 0.5603, 0.1307], ["Mo", 0.9828, 0.3924, 0.065], ["S", 0.6484, 0.0603, 0.9987], ["S", 0.6488, 0.0592, 0.1314], ["Sc", 0.647, 0.792, 0.4019], ["Sc", 0.7792, 0.2197, 0.7537], ["O", 0.1872, 0.597, 0.5063], ["Sc", 0.9926, 0.0775, 0.4148], ["O", 0.1431, 0.8771, 0.3389], ["Sc", 0.3259, 0.4391, 0.3479], ["O", 0.7108, 0.0821, 0.6772], ["O", 0.4392, 0.0535, 0.3635], ["Sc", 0.5819, 0.3119, 0.8327], ["Sc", 0.0971, 0.438, 0.5802], ["O", 0.4269, 0.8046, 0.4389], ["Sc", 0.4092, 0.2189, 0.7223], ["O", 0.6271, 0.9027, 0.3402], ["O", 0.9689, 0.4277, 0.7585], ["N", 0.3157, 0.4501, 0.5587], ["Sc", 0.516, 0.2238, 0.2955], ["Sc", 0.248, 0.7386, 0.5811], ["Sc", 0.9943, 0.0893, 0.579], ["O", 0.9613, 0.1767, 0.7501], ["O", 0.6619, 0.0125, 0.7944], ["Sc", 0.168, 0.9821, 0.4966], ["Sc", 0.5792, 0.9349, 0.6215], ["Sc", 0.2961, 0.2908, 0.6155], ["Sc", 0.028, 0.0507, 0.7133], ["O", 0.6802, 0.3774, 0.5733], ["O", 0.0587, 0.2613, 0.4696], ["O", 0.8652, 0.1683, 0.3935], ["Sc", 0.2245, 0.9594, 0.6426], ["O", 0.1046, 0.6864, 0.245], ["O", 0.7344, 0.5349, 0.8381], ["Sc", 0.6447, 0.4569, 0.6479], ["O", 0.7338, 0.3462, 0.6881], ["O", 0.6331, 0.6846, 0.2558], ["O", 0.0655, 0.589, 0.8875], ["O", 0.1424, 0.7591, 0.6892], ["O", 0.4064, 0.177, 0.6296], ["O", 0.3884, 0.038, 0.4878], ["Sc", 0.9435, 0.2384, 0.3131], ["O", 0.3805, 0.8941, 0.6414], ["Sc", 0.2736, 0.8755, 0.2714], ["Sc", 0.6582, 0.5304, 0.5148], ["O", 0.859, 0.713, 0.5419], ["O", 0.6275, 0.6048, 0.5945], ["O", 0.4632, 0.1225, 0.8767], ["O", 0.978, 0.3847, 0.6544], ["O", 0.2523, 0.5942, 0.6366], ["O", 0.9716, 0.6628, 0.7743], ["N", 0.2241, 0.1355, 0.4213], ["O", 0.2788, 0.5384, 0.7476], ["Sc", 0.785, 0.8434, 0.5092], ["Sc", 0.8258, 0.43, 0.266], ["Sc", 0.6526, 0.0848, 0.3694], ["Sc", 0.4484, 0.5195, 0.7568], ["O", 0.5342, 0.1685, 0.7669], ["Sc", 0.8353, 0.7769, 0.6268], ["O", 0.9824, 0.9951, 0.4996], ["O", 0.481, 0.3314, 0.494], ["O", 0.8243, 0.574, 0.3264], ["O", 0.2112, 0.155, 0.55], ["Sc", 0.3921, 0.6299, 0.493], ["O", 0.3784, 0.3041, 0.317], ["O", 0.1119, 0.2305, 0.652], ["O", 0.8538, 0.8462, 0.4039], ["Sc", 0.4475, 0.5933, 0.6223], ["N", 0.7349, 0.2474, 0.3121], ["O", 0.4619, 0.7909, 0.555], ["Sc", 0.8397, 0.2023, 0.4825], ["Sc", 0.3151, 0.7269, 0.7066], ["Sc", 0.6248, 0.5244, 0.3106], ["N", 0.4446, 0.4302, 0.6777], ["N", 0.8099, 0.624, 0.6832], ["O", 0.1743, 0.8655, 0.563], ["Sc", 0.8134, 0.7084, 0.7619], ["Sc", 0.1485, 0.8532, 0.7662], ["Sc", 0.2641, 0.3046, 0.4851], ["O", 0.6185, 0.0976, 0.565], ["O", 0.0306, 0.9588, 0.6324], ["O", 0.7128, 0.9675, 0.468], ["N", 0.0234, 0.094, 0.3203], ["Sc", 0.5323, 0.9626, 0.4934], ["Sc", 0.2124, 0.0954, 0.3283], ["Sc", 0.1435, 0.5569, 0.3041], ["O", 0.1029, 0.7955, 0.4495], ["Sc", 0.9811, 0.6314, 0.5094], ["O", 0.3068, 0.4769, 0.4341], ["O", 0.8101, 0.5709, 0.4495], ["O", 0.528, 0.6163, 0.3551], ["N", 0.2185, 0.0455, 0.7238], ["O", 0.625, 0.6986, 0.7791], ["O", 0.5944, 0.3595, 0.3732], ["Sc", 0.4535, 0.2014, 0.4249], ["O", 0.632, 0.398, 0.2488], ["O", 0.9188, 0.2301, 0.5652], ["O", 0.3317, 0.0729, 0.2604], ["O", 0.99, 0.3997, 0.2571], ["O", 0.3171, 0.5492, 0.281], ["O", 0.8332, 0.8741, 0.7082], ["Sc", 0.9527, 0.5543, 0.6901], ["Sc", 0.7784, 0.2547, 0.6221], ["O", 0.758, 0.3053, 0.8296], ["O", 0.7814, 0.92, 0.5865], ["Sc", 0.2882, 0.8554, 0.3986], ["O", 0.4438, 0.3511, 0.7917], ["Sc", 0.9576, 0.7339, 0.3827], ["Sc", 0.7955, 0.4151, 0.4004], ["O", 0.9898, 0.9036, 0.7974], ["O", 0.4543, 0.8763, 0.2384], ["Sc", 0.9225, 0.5037, 0.8281], ["O", 0.9145, 0.4086, 0.4732], ["O", 0.3073, 0.7576, 0.3306], ["O", 0.5199, 0.7695, 0.6814], ["O", 0.0239, 0.5808, 0.5867], ["O", 0.1185, 0.3847, 0.353], ["O", 0.0246, 0.5562, 0.3779], ["O", 0.6012, 0.6698, 0.4788], ["Sc", 0.0918, 0.3656, 0.717], ["Sc", 0.5022, 0.1981, 0.5526], ["Sc", 0.6734, 0.8832, 0.7391], ["Sc", 0.4868, 0.7395, 0.2901], ["O", 0.3237, 0.8407, 0.7814], ["Sc", 0.4884, 0.0039, 0.8143], ["O", 0.6504, 0.1831, 0.4461], ["Sc", 0.0999, 0.4546, 0.4336], ["H", 0.1019, 0.6478, 0.2079], ["H", 0.5298, 0.9542, 0.2185], ["H", 0.949, 0.9976, 0.3048], ["H", 0.6739, 0.7018, 0.2185], ["H", 0.7126, 0.5879, 0.8648], ["H", 0.1643, 0.6237, 0.8835], ["H", 0.42, 0.1043, 0.9136], ["H", 0.9905, 0.966, 0.8263]]}, "definitions": "The barrier for holes is the channel's valence edge less the insulator's, and that for electrons is the insulator's conduction edge less the channel's. By our own rule, the glass's valence edge passes over one filled level for every 20 anions, which in oxides usually puts it 0.2 to 0.7 eV under the highest, and with nitrogen can put it further. Its conduction edge passes over up to as many empty levels that are spread over fewer than ten atoms.", "run_times": ["r²SCAN and HSE06 on the channel in our DFT code, 2 runs (3 to 12 atoms): 8 to 30 s each on 16 vCPUs (AMD EPYC, Intel Xeon).", "melt, quench and vibrations of the glass with PET-MAD, 6 runs (107 atoms): 2,250 to 2,379 s each on 4 vCPUs (AMD EPYC).", "r²SCAN relaxation of the glass in our DFT code, 6 runs (107 atoms): 133 to 619 s each on 16 vCPUs (AMD EPYC, Intel Xeon).", "levels of the glass in our DFT code, once with HSE06 and twice with dielectric-dependent PBE0, 6 runs (107 atoms): 190 to 621 s each on 16 vCPUs (AMD EPYC, Intel Xeon).", "melt and quench of the film with PET-MAD, 16 runs (131 atoms): 972 to 2,315 s each on 4 vCPUs (AMD EPYC, Intel Xeon).", "relaxation of the sheet on the film with PET-MAD and D3, 16 runs (167 atoms): 292 to 710 s each on 4 vCPUs (AMD EPYC, Intel Xeon).", "r²SCAN+rVV10 relaxation of the stack in our DFT code, 16 runs (167 atoms): 60 to 296 s each on 16 vCPUs (AMD EPYC, Intel Xeon)."]}